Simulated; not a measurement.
{"step": "cyclo[CH2CH2CH2CH2CH2CH]* → cyclo[CH2CH2CH2CH2CHCH]* + H*", "face": "TiSi(210)", "about": "Part of a network of reactions for the thermal atomic layer deposition of TiSi on itself. The slab was cut from the crystal at rev-vdW-DF2's lattice (a = 6.520, b = 3.632, c = 4.994 Å), and is 8.2 Å thick, with its lowest 56% of atoms held and Si outermost. In rev-vdW-DF2 it had the lowest surface energy of 38 endings of 9 low-index faces that aren't polar, each in its smallest cell, at chemical potentials midway between those of the film's equilibria with its two neighbouring solids. In rev-vdW-DF2's tests of this slab with Cl, CO and an adatom, a finer k-mesh than the energies' moved an energy of adsorption by up to 0.005 eV (0.3%), a wider cell (where the site was the same) by 0.006 eV (0.4%), and more held layers by 0.03 eV (1.6%), where the percentages are of those energies' mean size.", "method": "Plane-wave PAW DFT in our DFT code. rev-vdW-DF2 made the structures and vibrations, from starts that learned potentials proposed, and r²SCAN+rVV10, optB88-vdW and RPBE are single points on those structures. optB88-vdW is close kin to rev-vdW-DF2, so their agreement shows little, and RPBE has no dispersion, so it binds large fragments too weakly. A star marks what is adsorbed. Each fragment is alone in its cell on a clean face, where a film that grows is crowded and rough. Energies are electronic, with no zero-point energy unless they say so. The slab is Ti32Si32, with its lowest 36 atoms held, in a cell of 0.97 nm² by 27.5 Å, with a dipole correction. Its k-mesh is 2×2 shifted for structures and 3×3 shifted for energies, which are extrapolated from a Gaussian smearing of 0.2 eV. Each energy had a search for lower electronic states. rev-vdW-DF2's also tested for a magnet, and the other methods have spin only where it found one. Wavenumbers are with the slab held still, so by the reduced mass the stretch of a bond to one of its atoms is too low, by up to about half where that atom is much the lighter. Reactants and products are each at their lowest found, and apart, from runs that aren't among those timed here. Atoms count as bonded within 1.22 times the sum of their covalent radii plus 0.1 Å, and hollows of different stacking aren't told apart.", "search": "The learned potential PET-MAD began 18 scans and 40 guesses with the bonds half made, and refined the lowest, which it also tried at 24 other places. Another learned potential climbed from 32 copies of the lowest tops. DFT tried 4 of the lowest paths, and a lower one may exist. Moves between sites and conformers are taken to be faster than the step. One calculator jumped between all these structures, which is the likely cause of any warning on its trajectory's energy.", "known_errors": ["Against 15 barriers of small molecules on Ru, Rh, Ir and NiAl, derived from measurements (three are those of functionals that match molecular beams, one of them RPBE), the mean absolute error was 0.41 eV (46% of the mean size) in rev-vdW-DF2, 0.50 (55%) in r²SCAN+rVV10, 0.35 (39%) in optB88-vdW and 0.16 (18%) in RPBE. On average rev-vdW-DF2 put the 7 from the gas 0.56 eV (77%) too low, the 5 splittings on the surface 0.29 eV (31%) too low and the 3 recombinations 0.28 eV (22%) too high. In rev-vdW-DF2, 29 differences between them of over 0.2 eV (0.87 on average) were 58% off, and 86% had the right sign. So rev-vdW-DF2 missed our pass mark (0.2 eV and 25%, with differences under 50% off and 85% right in sign). RPBE met it. Trends between faces are barely tested. No measured case had a halogen, a precursor or a large ligand, or was on Mo or a silicide.", "A random 162 steps were searched again on PET-MAD alone, about three times as hard and from another seed. In rev-vdW-DF2 its top was over 0.1 eV lower (about 14% of a typical barrier) in 24, and that much higher in 11. Only 10 of the lower ones were converged saddles that lead to the products, and those were at most 0.5 eV lower.", "As a test of the program alone, VASP made r²SCAN+rVV10 single points on the same structures for 1099 steps of smaller fragments without spin. Its barriers differed from our DFT code's by a mean 0.004 eV (0.6% of their mean size), and by at most 0.03."], "outcome": "The top is a saddle that was converged on DFT's forces, with a negative curvature along its mode. DFT relaxations from its two sides gave the structures before and after it. Those could stop at 0.05 eV/Å, so either may be a shelf and no true minimum.", "top_above_the_reactants_eV": {"rev-vdW-DF2": 0.8, "r²SCAN+rVV10": 0.89, "optB88-vdW": 0.82, "RPBE": 0.78, "range": "0.11 eV, 13% of their mean size (0.09 eV without RPBE)"}, "reaction_energy_eV": {"rev-vdW-DF2": 0.29, "r²SCAN+rVV10": 0.32, "optB88-vdW": 0.26, "RPBE": 0.17, "range": "0.15 eV, 58% of their mean size (0.06 eV without RPBE)", "signs": "agree"}, "rates": {"about": "By transition-state theory, at kT/h over the highest in free energy of the top and the two sides, with no tunnelling, diffusion or count of equivalent paths. Where two fragments meet, a constant is per site, and is to be multiplied by both coverages. The adsorbate's atoms vibrate harmonically on a rigid slab, with imaginary modes and those under 50 cm⁻¹ raised to that, which understates the entropy of what is loosely bound.", "°C": [200, 300, 400], "forward": {"rev-vdW-DF2_zero_point_change_to_the_top_eV": -0.14, "rev-vdW-DF2_prefactor_over_the_top_at_300_°C_per_s": "3.0e+13", "log10_rate_constant_per_s": {"rev-vdW-DF2": [6.3, 7.6, 8.6], "r²SCAN+rVV10": [5.4, 6.9, 7.9], "optB88-vdW": [6.1, 7.5, 8.5], "RPBE": [6.6, 7.9, 8.8], "range": [1.2, 1.0, 0.9], "range_without_RPBE": [0.9, 0.7, 0.7]}}, "backward": {"rev-vdW-DF2_zero_point_change_to_the_top_eV": -0.02, "rev-vdW-DF2_prefactor_over_the_top_at_300_°C_per_s": "2.6e+12", "log10_rate_constant_per_s": {"rev-vdW-DF2": [7.1, 8.0, 8.7], "r²SCAN+rVV10": [6.5, 7.5, 8.3], "optB88-vdW": [6.6, 7.6, 8.4], "RPBE": [6.1, 7.2, 8.0], "range": [1.0, 0.8, 0.7], "range_without_RPBE": [0.6, 0.5, 0.4]}}}, "in_rev-vdW-DF2": {"apart": {"cyclo[CH2CH2CH2CH2CH2CH]*": "C to 1 Si; H to 1 Ti", "cyclo[CH2CH2CH2CH2CHCH]*": "no bond to the slab", "H*": "H to 1 Si and 2 Ti"}, "along_the_path": {"before": {"eV_against_the_top_on_the_structures_mesh": -0.65, "parting_C15–H17_Å": 1.12, "bonded": "C to 1 Si; C to 1 Ti"}, "top": {"eV_against_the_top_on_the_structures_mesh": 0.0, "parting_C15–H17_Å": 1.5, "bonded": "C to 1 Ti (×2); H to 1 Ti"}, "after": {"eV_against_the_top_on_the_structures_mesh": -0.44, "parting_C15–H17_Å": 2.51, "bonded": "H to 2 Ti"}}, "at_the_top": {"bonds_to_the_slab_Å": {"C1–Ti(s)": [2.44], "C15–Ti(s)": [2.54], "H17–Ti(s)": [1.84]}, "own_bonds_Å": {"C1–C3": 1.52, "C3–C6": 1.54, "C6–C9": 1.53, "C9–C12": 1.53, "C1–C15": 1.41, "C12–C15": 1.53}, "bader_charge_e": -0.42, "bader_charges_e": {"C1": -0.21, "C3": 0.05, "C6": 0.05, "C9": 0.04, "C12": 0.05, "C15": -0.1}, "work_function_eV": {"clean": 4.59, "with_it": 4.02}, "d_band_centre_of_the_bonded_atoms_when_clean_eV": 0.99, "largest_move_of_a_slab_atom_Å": 0.24, "wavenumbers_cm-1": "790i 44 58 70 104 159 176 277 306 374 437 462 601 692 757 790 803 873 875 891 976 1016 1051 1064 1100 1128 1154 1199 1231 1252 1296 1305 1315 1330 1342 1400 1422 1430 1440 1442 1506 2900 2907 2914 2921 2943 2958 2963 2969 2977 3052", "structure_Å": "C1 0.00 0.00 2.23; H2 -1.06 -0.26 2.23; C3 0.37 1.30 2.92; H4 -0.55 1.74 3.35; H5 0.74 2.06 2.20; C6 1.43 1.09 4.00; H7 1.00 0.52 4.84; H8 1.76 2.06 4.40; C9 2.62 0.31 3.43; H10 3.42 0.20 4.18; H11 3.06 0.87 2.59; C12 2.19 -1.08 2.96; H13 3.01 -1.59 2.43; H14 1.97 -1.70 3.85; C15 0.90 -1.08 2.14; H16 0.43 -2.08 2.07; H17 1.54 -1.21 0.79; Ti(s) 0.31 -0.25 -0.18"}}, "run_times": ["a search for a fragment's poses with the learned potential PET-MAD (81 atoms): 541 s on 16 vCPUs (AMD EPYC).", "a search for a step's saddles with the learned potential PET-MAD (81 atoms): 1,108 s on 16 vCPUs (Intel Xeon).", "rev-vdW-DF2 search for a saddle and its ends in our DFT code, with the learned potential PET-MAD choosing the steps, 2 runs (81 atoms): 383 to 1,088 s each on 16 vCPUs (AMD EPYC).", "rev-vdW-DF2 relaxation of a slab in our DFT code (64 atoms): 52 s on 16 vCPUs (Intel Xeon).", "rev-vdW-DF2 single point on a slab in our DFT code, with a search for lower electronic states, 3 runs (64 to 81 atoms): 33 to 312 s each on 16 vCPUs (AMD EPYC, Intel Xeon).", "r²SCAN+rVV10 single point on a slab in our DFT code, with a search for lower electronic states, 2 runs (64 to 81 atoms): 89 to 155 s each on 16 vCPUs (AMD EPYC, Intel Xeon).", "optB88-vdW single point on a slab in our DFT code, with a search for lower electronic states, 2 runs (64 to 81 atoms): 32 to 43 s each on 16 vCPUs (AMD EPYC, Intel Xeon).", "RPBE single point on a slab in our DFT code, with a search for lower electronic states, 2 runs (64 to 81 atoms): 28 to 33 s each on 16 vCPUs (AMD EPYC).", "searches for saddles and their ends with a learned potential, and not DFT (81 atoms): 23 s on one shared H100.", "rev-vdW-DF2 force constants of an adsorbate by finite differences in our DFT code, 3 runs (81 atoms): 360 to 908 s each on 16 vCPUs (AMD EPYC, Intel Xeon)."]}